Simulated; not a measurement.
{"formula": "VO(PO4)", "space_group": "P4/n", "property": "band gap", "method": {"name": "HSE06, without phonons or spin–orbit coupling, but for the values that name the coupling", "program": "dft", "known_error": "In our tests on 25 oxides of early transition metals to which it gave 2 to 4 eV, HSE06 missed the measured gap, mostly an edge of absorption, by 0.4 eV on average, and was usually too wide."}, "notes": ["HSE06's band edges were sought on its k-mesh, at points where the ground state's bands lie at or near their edges, and where its own levels pointed to a narrower gap. So a place that symmetry doesn't fix is usually taken from those bands, and is only rough.", "Coordinates of k are in the reciprocal axes of the conventional cell."], "structure": {"origin_choice": 2, "cell": {"a": 6.006, "c": 4.243}, "sites": [["V", "2c", 0.25, 0.25, 0.2957], ["P", "2a", 0.25, 0.75, 0], ["O", "2c", 0.25, 0.25, 0.667], ["O", "8g", 0.05, 0.6961, 0.7903]], "relaxed_in": "r²SCAN+rVV10", "starting_structure": "a calculated one from the Materials Project"}, "values": {"band_gap_eV": 3.65, "gap_type": "indirect", "valence_top_at": "near k = (0.08, 0.4, 0.5)", "conduction_bottom_at": "Z", "least_direct_gap_eV": 3.72, "least_direct_gap_at": "near k = (0.17, 0.08, 0.4)", "band_gap_with_spin_orbit_eV": 3.65}, "ground_state": {"method": "r²SCAN+rVV10", "program": "dft", "energy_above_hull_meV_per_atom": 0, "band_gap_eV": 2.33, "magnetic_order": "none"}, "notes_on_the_results": {"notes": ["Spin–orbit coupling doesn't change the gap in r²SCAN on this structure, and so is taken not to change HSE06's."]}, "run_times": {"this_property": ["HSE06 single point with band energies (14 atoms, 54 k-points, bands at 4 k-points): 14 s on 16 vCPUs (AMD EPYC).", "r²SCAN single point, 2 runs (14 atoms): 7 s (54 k-points) and 11 s (216 k-points) on 4 vCPUs (AMD EPYC).", "r²SCAN single point with band energies, 3 runs (14 atoms, 54 k-points): from 5 s (bands at 18 k-points) to 10 s (bands at 68 k-points) on 4 vCPUs (Intel Xeon), summing to 24 s.", "r²SCAN+SOC single point with band energies (14 atoms, 54 k-points, with a search for the band edges over many further k-points): 8 s on 16 vCPUs (AMD EPYC).", "Together these used 8.7 vCPU-minutes.", "Of these, the runs added for a study of the band edges with spin–orbit coupling (methods run: r²SCAN, r²SCAN+SOC) used 4.9 vCPU-minutes.", "A calculation may also rest on runs that weren't added for it."]}}